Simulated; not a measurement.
{"formula": "CoSbS", "space_group": "Pbca", "property": "point defect", "of": {"defect": "F on S's site"}, "method": {"name": "r²SCAN supercell at one k-point, searched from several starting structures in PBEsol, corrected for its size, and set against HSE06's band edges", "program": "VASP 6.6.1, with our DFT code for the band edges and the permittivity, and pydefect 0.10.1 for the correction"}, "notes": ["Charges from +1 to −1 were calculated, in a supercell of 96 atoms whose images lie 11.8 Å apart. There, at one mean-value k-point, away from Γ, VASP relaxed 13 defect structures with PBEsol, and then, with r²SCAN, the best at each charge that the defect held. A relaxation stops, often at its first step in the second functional, once it is predicted to gain under 4 meV more in the first or 8 meV in the second, and that gain is counted. One that runs out of steps may have up to 50 meV left. The size correction (after Kumagai and Oba) uses a static permittivity of 25 to 29 by axis.", "F₂ is taken as no richer than at 1000 K and 1 bar, and all else is at 0 K."], "caution": "Some of these results are doubtful; see the notes after them.", "structure": {"cell": {"a": 5.845, "b": 5.924, "c": 11.669}, "sites": [["Co", "8c", 0.0152, 0.1801, 0.1401], ["Sb", "8c", 0.1297, 0.1916, 0.9305], ["S", "8c", 0.1254, 0.5563, 0.1859]], "relaxed_in": "r²SCAN", "starting_structure": "a calculated one from the Materials Project"}, "values": {"host_band_gap_eV": 1.0, "stable_charges": null, "transition_levels": [{"charges": "+1/0", "above_valence_band_eV": null, "below_conduction_band_eV": null}, {"charges": "0/-1", "above_valence_band_eV": null, "below_conduction_band_eV": null}], "formation_energy_with_fermi_level_at_valence_band_top_eV": {"+1": 1.59, "0": null, "-1": 3.19}, "formation_energy_with_fermi_level_in_mid_gap_eV": null, "growth_for_these_energies": {"favours_the_defect": "most", "chemical_potentials_from_elements_at_0_K_eV": {"F": -3.31, "S": -0.52}, "in_equilibrium_with": ["the phases into which the crystal would decompose, in its place", "elemental Sb", "solid Co₃S₄ from the Materials Project", "solid CoSb₃ from the Materials Project", "solid SbF₃ from the Materials Project"]}, "unpaired_electrons": {"+1": 0, "0": 1, "-1": 2}}, "ground_state": {"method": "r²SCAN", "program": "our DFT code", "energy_above_hull_meV_per_atom": 50, "magnetic_order": "none"}, "notes_on_the_results": {"notes": ["Aligned by the mean electrostatic potential, HSE06's valence-band top lies 0.30 eV below r²SCAN's, and its conduction-band bottom 0.23 eV above r²SCAN's, whose gap is 0.47 eV with the supercell's settings. These values leave out spin–orbit coupling, which hardly changes the ground state's gap. Unless it is said below, a deep level stays put while those edges move, so its depth changes by that edge's shift.", "At a charge of −1 the electron has a wide orbital made of the band's own states, so that electron's energy is counted from the conduction-band bottom, and moves with it from r²SCAN to HSE06.", "At a charge of +1, it has 1 Sb at 2.19 Å and 2 Co at 2.34 Å, where S had 3 Co at 2.29 to 2.38 Å and 1 Sb at 2.51 Å (of which 1 Co is now 2.80 Å away), and lies 0.4 Å off the site. At a charge of −1, with two unpaired electrons and 40% of the atoms' spin on two Co, it has 2 Co at 2.20 to 2.52 Å and 1 Sb at 2.21 Å, where S had 3 Co at 2.29 to 2.38 Å and 1 Sb at 2.51 Å (of which 1 Co is now 2.77 Å away), and lies 0.3 Å off the site.", "These energies put the crystal 43 meV per atom above its competing phases of other formulas, so it is taken as level with them, which narrows the chemical potentials' range or fixes them.", "The following capture's numbers are only for information, and aren't settled, since the energy of one of its two charges isn't. At a charge of −1 the defect can capture a hole from the valence-band top, which frees 0.72 eV. Its luminescence isn't settled, since with the atoms held the charge of 0 came out below its relaxed state, so these numbers are only for information. The relaxation is −0.05 eV within the cell, and −0.04 eV with the correction for its size, which would put the emission's peak at 0.76 eV. This capture is at the level (0/−1), 0.72 eV above the valence-band top and 0.28 eV below the conduction-band bottom. That isn't among the levels above, since the state at a charge of 0 misses being stable by 0.08 eV where it comes nearest. In that state, with one unpaired electron and 48% of the atoms' spin on three Co, it has 2 Co at 2.15 to 2.32 Å and 1 Sb at 2.28 Å, where S had 3 Co at 2.29 to 2.38 Å and 1 Sb at 2.51 Å (of which 1 Co is now 2.89 Å away), and lies 0.4 Å off the site.", "This method has missed carriers that trap themselves on low-spin Co in its oxides, so it may miss one on Co here, and a level near a band edge may in truth be deeper. At a charge of −1 the extra electrons spread widely from each of the search's usual starting structures that settled in PBEsol, whose conduction band lies too low. So four distorted starting structures were relaxed again at a k-point where that band lies 0.10 eV higher. None gave a settled structure with those electrons localised in the gap. A DX centre isn't ruled out.", "At a charge of 0 the search missed a lower structure, that of the next charge, so its energy and levels aren't settled. That charge may be the lowest in mid-gap, so the energy there isn't settled.", "These numbers aren't settled, and are only for information. The charges that came out stable are +1 and −1. With the Fermi level at the valence-band top, the formation energy came out at 2.47 eV at a charge of 0. Counted from the valence-band top, the runs put the level (+1/−1) at 0.80 eV. In mid-gap the formation energy came out at 2.09 eV.", "Each charge's spin was chosen at a k-point that splits degenerate levels, and in PBEsol unless another came close there, so a higher one may be the true one. Only the nearest neighbours are listed, so longer bonds may be left out. HSE06 may make the gap of a non-magnetic compound of Co far too wide, as it does pyrite's by over 1 eV, so levels may lie nearer one edge or both than is given. The edges' error also passes into the formation energies of charged states, and of those with a shallow or localised carrier.", "The remaining notes are on the crystal's structure and ground state.", "The crystal lies 50 meV per atom above another structure of this formula, a measured one (COD 9004094) in space group Pbca too but with its atoms arranged differently.", "In r²SCAN, a gap as narrow as this crystal's is often half the real one, or less."], "on_the_method": {"known_error": "Twenty donors' levels were 0.15 eV from measured ones on average, but the seven deeper than 0.1 eV were 0.4 off and the worst 1.4; formation energies were 0.5 eV off for Schottky and Frenkel pairs, nearly all in halides, and a like calculation of neutral oxygen vacancies was 0.8 eV off."}}, "run_times": {"this_property": ["Our DFT code, r²SCAN single point (24 atoms, 24 k-points): 30 s on 4 vCPUs (Intel Xeon).", "Our DFT code, HSE06 single point with band energies (24 atoms, 75 k-points, bands at 8 k-points): 9.8 min on 32 vCPUs (Intel Xeon).", "Our DFT code, HSE06 single point (24 atoms, 75 k-points): 4.2 min on 32 vCPUs (Intel Xeon).", "Our DFT code, r²SCAN single point with band energies (24 atoms, 75 k-points, bands at 4 k-points): 44 s on 4 vCPUs (Intel Xeon).", "Our DFT code, r²SCAN DFPT Γ-point phonons, permittivity and Born charges with their ground state (24 atoms, 100 k-points, further k-points of its own for the field's response): 8.1 min on 16 vCPUs (Intel Xeon).", "pydefect, finite-size charge corrections, 14 runs: 2 to 4 s each on 4 vCPUs (AMD EPYC), summing to 36 s.", "Its runs, timed or not, include those on the perfect crystal, and any on an element, but not those behind its hull of competing phases."]}}